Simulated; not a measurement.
{"fragment": "CHCHCCHCHCO", "formula": "C6H4O", "face": "Rh(100)", "about": "Part of a network of reactions for the thermal atomic layer deposition of Rh on itself. The slab was cut from the crystal at rev-vdW-DF2's lattice (a = 3.811 Å), and is 7.6 Å thick, with its lowest 60% of atoms held. In rev-vdW-DF2 its surface energy is 14% above that of the lowest face that was tried, (111). In rev-vdW-DF2's tests of this slab with Cl, CO and an adatom, a finer k-mesh than the energies' moved an energy of adsorption by up to 0.01 eV (0.6%), a wider cell (where the site was the same) by 0.007 eV (0.4%), and more held layers by 0.02 eV (1.1%), where the percentages are of those energies' mean size.", "method": "Plane-wave PAW DFT. rev-vdW-DF2 made the structures and vibrations, from starts that learned potentials proposed, and r²SCAN+rVV10, optB88-vdW and RPBE are single points on those structures. optB88-vdW is close kin to rev-vdW-DF2, so their agreement shows little, and RPBE has no dispersion, so it binds large fragments too weakly. A star marks what is adsorbed. Each fragment is alone in its cell on a clean face, where a film that grows is crowded and rough. Energies are electronic, with no zero-point energy unless they say so. The slab is Rh80, with its lowest 48 atoms held, in a cell of 1.16 nm² by 25 Å, with a dipole correction. Its k-mesh is 2×2 shifted for structures and 3×3 for energies, which are extrapolated from a Gaussian smearing of 0.2 eV. Each energy had a search for lower electronic states. rev-vdW-DF2's also tested for a magnet, and the other methods have spin only where it found one. Free molecules and solids were relaxed in rev-vdW-DF2 too, in cells and meshes of their own, and each method has one cutoff for them and the slab. Atoms count as bonded within 1.22 times the sum of their covalent radii plus 0.1 Å, and hollows of different stacking aren't told apart. Wavenumbers are with the slab held still, so by the reduced mass the stretch of a bond to one of its atoms is too low, by up to about half where that atom is much the lighter.", "search": "The learned potential PET-MAD relaxed 112 starts, which were made by docking it at random sites. It then tried 96 changes to the lowest. Another learned potential relaxed 144 more starts. DFT relaxed 5 of the proposed structures.", "known_errors": ["Against 9 binding energies of H, O and small molecules on Ru, Rh and Ir, derived from measurements, the mean absolute error was 0.33 eV (29% of the mean size) in rev-vdW-DF2, 0.49 (43%) in r²SCAN+rVV10, 0.33 (29%) in optB88-vdW and 0.29 (25%) in RPBE. In rev-vdW-DF2, all of them were too strong. RPBE's error is mostly that of NH₃ and two alkanes, which it binds too weakly or not at all. In rev-vdW-DF2, 7 differences between them of over 0.2 eV (0.61 on average) were 25% off, and 100% had the right sign. So rev-vdW-DF2 missed our pass mark (0.2 eV and 25%, with differences under 50% off and 85% right in sign). Trends between faces are barely tested. No measured case had a halogen, a precursor or a large ligand, or was on Mo or a compound.", "A random 75 early fragments were searched again, about three times as hard and from another seed. In rev-vdW-DF2 that found a state over 0.1 eV lower (3% of a mean formation energy) in 6 of them, by at most 0.8 eV. The larger ones among them had had about 50 to 65 starts on PET-MAD, where later ones have 112."], "first_starts_that_became_something_else_on_PET-MAD": {"CCHCCHCHCO* + H*": 6, "CHCCCHCHCO* + H*": 5, "CHCHCCCHCO* + H*": 3, "cyclo[C(O)CHCHCCHCH]*": 3, "others": 7}, "formation_energy_eV": {"reaction": "6 CH4(g) + H2O(g) → CHCHCCHCHCO* + 11 H2(g)", "rev-vdW-DF2": 5.0, "r²SCAN+rVV10": 5.46, "optB88-vdW": 5.08, "RPBE": 7.64, "range": "2.64 eV, 46% of their mean size (0.46 eV without RPBE)", "signs": "agree"}, "in_rev-vdW-DF2": {"bonded": "C to 2 Rh (×4); C to 1 Rh (×2); O to 2 Rh", "bonds_to_the_slab_Å": {"C1–Rh(s)": [2.02, 2.08], "C3–Rh(s)": [2.48, 2.53], "C5–Rh(s)": [1.98, 2.08], "C6–Rh(s)": [2.35], "C8–Rh(s)": [2.17], "C10–Rh(s)": [1.98, 2.13], "O11–Rh(s)": [2.18, 2.25]}, "own_bonds_Å": {"C1–C3": 1.43, "C3–C5": 1.45, "C5–C6": 1.42, "C6–C8": 1.45, "C8–C10": 1.45, "C10–O11": 1.34}, "bader_charge_e": -0.9, "bader_charges_e": {"C1": -0.23, "C3": -0.06, "C5": -0.2, "C6": -0.03, "C8": -0.06, "C10": 0.43, "O11": -0.99}, "work_function_eV": {"clean": 5.37, "with_it": 4.77}, "d_band_centre_of_the_bonded_atoms_when_clean_eV": -1.69, "largest_move_of_a_slab_atom_Å": 0.15, "wavenumbers_cm-1": "148 215 217 226 297 338 344 352 397 466 472 501 542 569 662 719 784 842 876 899 1005 1059 1105 1154 1170 1239 1321 1343 1419 2970 2996 3006 3025", "poses_and_their_eV_above_it_on_the_structures_mesh": [["C to 2 Rh (×4); C to 1 Rh (×2); O to 2 Rh", 0.0], ["C to 2 Rh (×3); C to 1 Rh (×3); O to 2 Rh", 0.21], ["C to 2 Rh (×3); C to 1 Rh (×3); O to 2 Rh", 0.24]], "structure_Å": "C1 0.00 0.00 1.60; H2 -0.05 0.83 2.32; C3 -0.58 -1.25 2.00; H4 -1.26 -1.25 2.86; C5 -0.11 -2.53 1.54; C6 0.76 -3.47 2.17; H7 1.40 -3.05 2.95; C8 0.80 -4.92 2.11; H9 1.48 -5.40 2.83; C10 -0.10 -5.81 1.40; O11 -0.07 -7.13 1.61; Rh(s) -1.42 0.19 0.10; Rh(s) 1.32 0.18 0.09; Rh(s) -1.44 -2.55 0.08; Rh(s) 1.42 -2.52 0.12; Rh(s) 1.44 -5.19 0.06; Rh(s) -1.40 -5.21 0.04; Rh(s) -1.40 -7.88 0.06; Rh(s) 1.36 -7.89 0.05"}, "run_times": ["a search for a fragment's poses with the learned potential PET-MAD (91 atoms): 764 s on 16 vCPUs (AMD EPYC).", "relaxations with a learned potential, and not DFT (91 atoms): 22 s on one shared H100.", "rev-vdW-DF2 relaxation of a slab, 6 runs (80 to 91 atoms): 67 to 285 s each on 16 vCPUs (AMD EPYC, Intel Xeon).", "rev-vdW-DF2 single point on a slab, with a search for lower electronic states, 3 runs (80 to 91 atoms): 36 to 665 s each on 16 vCPUs (AMD EPYC, Intel Xeon).", "r²SCAN+rVV10 single point on a slab, with a search for lower electronic states, 2 runs (80 to 91 atoms): 157 to 227 s each on 16 vCPUs (AMD EPYC).", "optB88-vdW single point on a slab, with a search for lower electronic states, 2 runs (80 to 91 atoms): 105 to 129 s each on 16 vCPUs (AMD EPYC, Intel Xeon).", "RPBE single point on a slab, with a search for lower electronic states, 2 runs (80 to 91 atoms): 61 to 153 s each on 16 vCPUs (AMD EPYC, Intel Xeon).", "rev-vdW-DF2 force constants of an adsorbate by finite differences in the DFT code, 2 runs (91 atoms): 881 to 882 s each on 16 vCPUs (AMD EPYC)."]}